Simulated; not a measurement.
{"material": "amorphous Al₅₄Mg₂₄Si₁₇B₅ oxide", "nominal_atomic_percent": {"Al": 21.91, "B": 2.03, "Mg": 9.74, "O": 59.43, "Si": 6.9}, "how_its_cells_were_made": "The learned potential PET-MAD-S 1.6 cooled 6 melts of about 101 atoms (starting temperature 3400 to 3900 K) at 92 to 110 K/ps, with its pressure corrected to DFT's, to 45% of their starting temperature, and then to 300 K in a few ps. VASP, in r²SCAN+rVV10 without spin, then relaxed each glass's atoms and volume at 0 K. Springs kept the hot anions from pairing. So fast a quench leaves more disorder than a real glass has, and the composition may really crystallise or unmix.", "cell": "Number 5 of 6. One cell's values scatter about the glass's.", "atoms_in_the_cell": {"Al": 22, "B": 2, "Mg": 10, "O": 60, "Si": 7}, "structure": {"method": "A learned potential's quench, last relaxed in r²SCAN+rVV10 by our DFT code.", "cubic_cell_side_angstrom": 10.513, "positions_angstrom": {"Al": [[5.71, 9.51, 9.05], [1.05, 7.14, 8.46], [1.94, 6.33, 1.14], [9.57, 10.47, 1.8], [4.48, 4.35, 8.32], [5.71, 7.05, 4.57], [10.17, 0.93, 4.59], [2.67, 3.38, 6.18], [1.98, 0.61, 2.97], [3.98, 1.44, 9.64], [3.77, 4.75, 3.24], [4.28, 9.95, 4.07], [3.25, 6.41, 6.5], [10.38, 4.56, 9.75], [3.53, 7.23, 9.54], [5.62, 3.57, 0.43], [5.01, 1.28, 2.06], [1.96, 3.41, 1.56], [5.27, 6.45, 1.62], [4.16, 0.54, 6.92], [7.77, 3.99, 8.4], [8.15, 2.76, 1.07]], "B": [[1.26, 8.97, 1.42], [1.09, 3.18, 4.19]], "Mg": [[1.7, 8.96, 5.94], [0.6, 1.0, 10.48], [10.2, 3.63, 6.81], [0.9, 5.74, 4.25], [4.37, 9.26, 1.14], [7.2, 9.81, 3.62], [5.96, 4.45, 5.57], [6.21, 6.43, 7.88], [4.81, 2.07, 4.85], [2.61, 7.84, 3.48]], "O": [[0.97, 3.79, 3.01], [2.24, 1.32, 9.3], [7.12, 5.87, 4.81], [1.33, 2.45, 7.12], [6.04, 8.0, 1.51], [1.3, 4.64, 0.44], [1.21, 4.05, 5.29], [3.76, 3.77, 1.75], [8.44, 3.17, 2.79], [8.27, 7.15, 0.59], [8.35, 9.75, 7.15], [4.97, 6.41, 6.08], [8.24, 9.35, 2.0], [5.01, 0.13, 5.5], [2.47, 9.59, 1.74], [7.64, 5.67, 9.08], [8.01, 7.11, 6.88], [1.76, 7.21, 10.07], [0.07, 0.43, 8.33], [4.66, 5.96, 9.02], [9.78, 6.26, 5.0], [3.72, 6.75, 0.89], [0.22, 8.43, 7.6], [6.23, 2.46, 1.66], [9.5, 3.38, 8.73], [6.91, 8.54, 5.06], [9.26, 1.39, 0.81], [3.89, 3.88, 4.76], [1.7, 1.7, 1.46], [2.4, 5.84, 2.89], [3.93, 2.25, 6.69], [6.35, 5.26, 0.84], [7.1, 9.43, 10.1], [6.07, 4.2, 7.56], [4.52, 8.19, 3.88], [5.56, 10.28, 2.77], [3.75, 1.27, 3.32], [6.64, 2.75, 4.78], [0.19, 0.08, 3.12], [4.37, 8.73, 9.78], [3.12, 4.74, 7.22], [2.5, 9.76, 4.28], [2.72, 7.43, 7.82], [9.42, 2.49, 5.21], [9.05, 4.64, 0.54], [7.16, 3.2, 10.01], [8.45, 4.58, 6.68], [0.29, 9.66, 0.72], [1.33, 1.84, 4.37], [2.49, 10.46, 7.11], [4.45, 0.67, 0.56], [2.13, 7.05, 5.29], [4.41, 3.17, 9.66], [4.98, 0.51, 8.46], [8.36, 0.78, 3.94], [5.16, 5.81, 3.24], [6.09, 8.54, 7.63], [0.02, 10.23, 5.84], [1.09, 7.72, 2.0], [0.28, 5.61, 8.42]], "Si": [[8.45, 5.93, 5.76], [1.55, 1.06, 7.86], [9.96, 9.8, 7.29], [7.44, 8.52, 0.86], [8.11, 2.43, 4.16], [7.84, 5.66, 0.16], [7.35, 8.57, 6.61]]}}, "density": {"method": "The volume that VASP's r²SCAN+rVV10 gave after the learned potential's quench.", "known_error": "It was 4% from the measured density (root mean square) in 45 oxide glasses and dense films.", "g_per_cm3": 2.88}, "thermal_conductivity": {"method": "Calculated by the harmonic theory of Allen and Feldman, in r²SCAN+rVV10 without spin, by our plane-wave PAW DFT code. That relaxed the cell's atoms again at its volume, to 0.003 eV/Å, and found its force constants by perturbation theory, at 500 eV and Γ. They were interpolated to 4×4×4 wavevectors, with the long-ranged forces of the Born charges. A mode's diffusivity sums its couplings to the others by the heat flux, and we gave that sum's delta function a Gaussian's standard deviation of 1.5 meV, which is four spacings of the lower half of the modes. The modes have Bose–Einstein statistics, and the structure is frozen at every temperature. Anharmonicity, the long free paths of sound waves, any electrons' heat and a film's interfaces are left out.", "known_error": "It usually reads low, and it failed its check on films. For about 55 bulk oxide glasses at room temperature, it gave a median 0.8 of the measured value, and 0.65 to 1.1 for eight in ten. About a quarter of those were measured as diffusivities, which we multiplied by our own heat capacities. For 19 oxide and nitride films the median was 0.8 too, but that range was 0.5 to 1.6, and it predicted the changes between one laboratory's films no better than assuming none. In–Zn and In–Ga–Zn oxides read 0.45 to 0.75, and no oxide of Hf or Zr could be checked. Other temperatures are nearly unchecked, and the cold values can be much lower still, as Si₃N₄'s was at 100 K.", "cautions": ["Some of these results are doubtful; see the notes after them."], "at_300_k_w_per_m_k": 1.19, "along_x_y_and_z_at_300_k_w_per_m_k": [1.17, 1.21, 1.2], "by_temperature_w_per_m_k": {"100 K": 0.49, "150 K": 0.754, "200 K": 0.95, "250 K": 1.09, "300 K": 1.19, "400 K": 1.32, "500 K": 1.4, "600 K": 1.44}, "notes_on_the_results": {"cautions": ["In this cell, halving or doubling the Gaussian changes the value at 100 K by 10%."]}}, "dielectric_response": {"method": "Perturbation theory in r²SCAN+rVV10 by our DFT code, on a shifted 2×2×2 mesh, with the ions' part from the harmonic modes at Γ. One soft mode can dominate that part in a cell.", "known_error": "These weren't themselves checked against measurements. In 356 oxide cells both constants were a median 2% above those of a method in VASP, whose static constant erred by about 25% against measured oxides. That one was 1.6 to 1.8 times too high for five of nine films with much La or Zr, and only 0.4 to 0.6 of the four highest measured constants, those of Nb₂O₅, SrTa₂O₆, LaLuO₃ and a bismuth borate.", "electronic_dielectric_constant": 2.63, "static_dielectric_constant": 7.36, "mean_born_charges_e": {"Al": 2.68, "B": 2.12, "Mg": 2.02, "O": -1.75, "Si": 3.09}}, "run_times": ["r²SCAN+rVV10 relaxation, perturbation theory with a field and Allen–Feldman sums in our DFT code (101 atoms): 357 s on 16 vCPUs (AMD EPYC)."]}